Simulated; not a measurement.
{"title": "Diffusion of Zn through Nb₂N, by Nb vacancies", "series": ["Guests in Nb₂N, on the Nb site", "Zn in conducting nitrides, on a metal's site"], "method": "Plane-wave PAW DFT in our DFT code, in a neutral periodic cell of the ideal crystal, of fixed size, at 0 K, with no zero-point energy or spin–orbit coupling. The learned potential PET-OMat-S 1.0 proposed starting structures, and gives none of the values. r²SCAN relaxed them with quicker settings: a 2×2×2 k-mesh, a smearing of 0.2 eV, coarser grids, larger cores for a host's late metals, and plane waves that fade out around 390 eV. r²SCAN's energies are single points at those structures, on a 6×6×6 mesh (interpolated from a coarser one) with that cutoff at 510 eV and a search for lower electronic and magnetic states, and are extrapolated from a smearing of 0.1 eV to none. PBEsol, RPBE and optB86b-vdW gave single points on the coarse mesh, with spin only where r²SCAN has moments and with those structures stretched to each one's own lattice, and take r²SCAN's correction for the mesh.", "search": "The potential found 24 forms and tried 111 paths between them. r²SCAN then made 20 relaxations, screened the saddles that could matter by single points, and made 15 climbing-image elastic bands, from bent starts. No saddle's vibrations were calculated. The search allows one vacancy, within 5.5 Å of the guest, and at most one host atom on a wrong site, so it leaves out clusters of vacancies. This is diffusion through the perfect lattice, while in a real film grain boundaries are often much faster.", "definitions": "The migration barrier is the highest saddle of the lowest path found on which the guest can travel without end, over the defect's lowest form. The pair has to travel as a whole, so the vacancy must also get round the guest, or leave it and come back. A binding energy is positive where the two attract. The activation energies are the highest saddle over the lone guest on its site, with and without the cost of making the vacancy, and hold at low temperature while few guests are paired. But where a vacancy costs less than the binding energy, most guests on these sites are paired in equilibrium, so the one with equilibrium vacancies counts from the pair, and equals the migration barrier. Clusters aren't allowed for. A guest that prefers another sort of site has to pay that difference too. A removed host atom goes to a reservoir at either of two limits. Each is where the host meets that pure element (body-centred cubic Nb; N₂ gas) or, if that comes first, where the other element's vacancies cost nothing. Each method has its own limits, which are named as in r²SCAN. These are outer bounds, which ignore antisites, the host's other compounds and any that the guest would form. A relaxation volume is by how much the defect would swell the crystal at a fixed shape (which the bulk modulus also assumes), and directions are on the conventional cell's three axes.", "known_errors": "Against measurements, the main method's activation energies with equilibrium vacancies, taken at a pure element's chemical potential or midway between the two and not at these records' narrower limits, were 51% off on average (2.25 eV, and at worst 101% too high, for Mo in MoSi₂) for 10 cases in TiC, ZrC, NbC, NiAl, MoSi₂, TiSi₂, CoSi₂ and TiN, and 9 were too high. That misses our mark for the values. The other functionals erred alike. The cell's size and the search's limits explain a part. The rest, which wasn't tested, is probably that real samples are off stoichiometry, and diffuse by clusters of defects or along boundaries. So diffusion in a real film may be many decades faster. The barrier wasn't checked apart from the other terms. In tests, a final mesh 1.6 times as dense moved 9 barriers by 0.01 eV on average (0.4% of their size, and 0.03 eV at most), and 21 vacancies' formation energies by 0.03 eV on average (1.4% of their size, and 0.13 eV at most). Cells of twice the size moved 14 barriers by 0.09 eV on average (3.0% of their size, and 0.39 eV at most), and 12 vacancies' formation energies by 0.07 eV on average (2.3% of their size, and 0.29 eV at most). VASP in our DFT code's place moved 7 barriers by 0.01 eV on average (0.3% of their size, and 0.02 eV at most), and 4 vacancies' formation energies by 0.01 eV on average (0.3% of their size, and 0.02 eV at most). The search can miss a lower path or form. Of 53 routes that a test searched again, twice as hard and with other potentials, 4 ended with a saddle or a resting form over 0.1 eV lower, and 2 with one that much higher, by up to 23% of the barrier. Binding energies are less sure in proportion. The denser mesh moved 7 of them by 0.03 eV on average (9% of their size, and 0.06 eV at most), and the larger cells moved 10 by 0.04 eV (10%, and 0.14 eV at most).", "host": {"name": "Nb₂N", "structure": "ε-Fe₂N type, a hexagonal metal with half its octahedral holes filled", "space_group": "P-31m (162)", "r²SCAN lattice constants, Å": [5.304, 5.304, 4.977], "r²SCAN bulk modulus, GPa": 270, "supercell": "108 sites, at least 11.72 Å from their images", "formation energy, eV per atom": {"r²SCAN": -1.05, "PBEsol": -1.07, "RPBE": -0.81, "optB86b-vdW": -1.05}, "r²SCAN mean Bader charges, e": {"Nb": 0.89, "N": -1.78}, "r²SCAN chemical potentials, in eV from the pure elements'": {"Nb-rich": {"Nb": 0.0, "N": -3.15}, "N-rich": {"Nb": -1.58, "N": 0.0}}}, "values": {"migration barrier, eV": {"r²SCAN": 3.07, "PBEsol": 3.1, "RPBE": 2.93, "optB86b-vdW": 3.03}, "vacancy's formation energy, eV": {"against pure Nb": {"r²SCAN": 2.93, "PBEsol": 3.18, "RPBE": 2.66, "optB86b-vdW": 3.1}, "Nb-rich": {"r²SCAN": 2.93, "PBEsol": 3.18, "RPBE": 2.66, "optB86b-vdW": 3.1}, "N-rich": {"r²SCAN": 1.35, "PBEsol": 1.58, "RPBE": 1.44, "optB86b-vdW": 1.52}}, "activation energy with equilibrium vacancies, eV": {"Nb-rich": {"r²SCAN": 5.86, "PBEsol": 6.13, "RPBE": 5.43, "optB86b-vdW": 5.95}, "N-rich": {"r²SCAN": 4.28, "PBEsol": 4.52, "RPBE": 4.21, "optB86b-vdW": 4.38}}, "binding energy of the lowest pair, eV": {"r²SCAN": 0.14, "PBEsol": 0.16, "RPBE": 0.15, "optB86b-vdW": 0.17}, "activation energy at a fixed concentration of vacancies, eV": {"r²SCAN": 2.93, "PBEsol": 2.94, "RPBE": 2.78, "optB86b-vdW": 2.86}, "r²SCAN binding energy of a pair 5.3 Å apart, partly with the quicker settings, eV": -0.01, "the path's highest hop that moves the guest": {"in which": "the guest moves 2.88 Å", "its top over the lowest pair, eV": {"r²SCAN": 0.45, "PBEsol": 0.5, "RPBE": 0.44, "optB86b-vdW": 0.47}}, "directions": "That barrier is for travel within the (0 0 1) plane or any equivalent. A vacancy that goes further than 5.5 Å from the guest wasn't tried, and might open more directions at that barrier.", "migration barrier in all three dimensions (an upper bound), eV": {"r²SCAN": 3.43, "PBEsol": 3.35, "RPBE": 3.27, "optB86b-vdW": 3.28}, "agreement": "r²SCAN, PBEsol, RPBE and optB86b-vdW put the migration barrier from 2.93 to 3.10 eV, a spread of 6% of r²SCAN's value."}, "rates": {"about": "Each is log₁₀ of a rate in s⁻¹, as ν exp(−E/kT) with that functional's energy. ν is 4.3 THz, the frequency in a sine-shaped well of the limiting hop's r²SCAN height, length and mass. That leaves out the entropy and the number of equivalent hops, which can add two or more decades, and an error of 0.1 eV is 0.75 decades at 400 °C.", "one pair's passages over the highest saddle": {"100 °C": {"r²SCAN": -28.8, "PBEsol": -29.3, "RPBE": -26.9, "optB86b-vdW": -28.3}, "400 °C": {"r²SCAN": -10.4, "PBEsol": -10.6, "RPBE": -9.3, "optB86b-vdW": -10.0}, "800 °C": {"r²SCAN": -1.8, "PBEsol": -1.9, "RPBE": -1.1, "optB86b-vdW": -1.6}}}, "the lowest form, in r²SCAN": {"form": "The guest is on a site of Nb, 0.18 Å from its centre. Empty site: Nb (2.9 Å from the guest).", "guest's nearest atoms' distances, Å": {"N": [2.24, 2.33, 2.33], "Nb": [2.91, 2.91]}, "guest's Bader charge, e": 0.2, "guest's Bader volume, Å³": 15.3, "guest's moment, μB": 0.0, "relaxation volume, Å³": -5.2, "atoms around the guest (x y z from it, Å)": "N -0.96 1.66 1.17; N -0.94 -1.53 -1.49; N 1.80 0.05 -1.49; Nb -1.78 0.02 2.31; Nb 0.87 1.55 2.31; Nb -0.02 -2.95 -0.14; Nb 2.56 -1.45 -0.14; Nb 2.59 1.54 -0.16; Nb -2.63 -1.47 -0.16; Nb -2.65 1.57 -0.14; Nb -0.03 3.08 -0.14; Nb 0.85 -1.48 -2.64; Nb -1.77 0.02 -2.67; Nb 0.87 1.55 -2.67"}, "the highest saddle, in r²SCAN": {"on a hop in which": "an atom of Nb moves 2.88 Å", "that atom's nearest atoms' distances, Å": {"N": [1.96]}, "guest's nearest atoms' distances, Å": {"N": [2.19, 2.26, 2.61], "Nb": [2.68, 2.8]}, "guest's Bader charge, e": 0.03, "guest's Bader volume, Å³": 14.0, "guest's moment, μB": 0.0, "relaxation volume, Å³": -1.9, "atoms around the guest (x y z from it, Å)": "N -0.76 1.69 1.16; N -0.74 -1.55 -1.48; N 1.95 -0.01 -1.74; Nb 2.67 -0.18 0.08; Nb -1.60 0.06 2.30; Nb -2.45 -1.49 -0.17; Nb -2.46 1.57 -0.14; Nb 1.08 -1.48 2.28; Nb 1.02 1.54 2.32; Nb 0.22 -2.96 -0.19; Nb 0.22 3.05 -0.19; Nb -1.57 0.00 -2.67; Nb 1.05 1.57 -2.63; Nb 1.02 -1.51 -2.72"}, "path": {"about": "Energies here are r²SCAN's with the quicker settings, over form A, which is the lowest with the final ones. These hops can be repeated without end, and each round advances the guest by 2.65 Å along [1 0 0] on average.", "forms": {"A": {"energy, eV": 0.0, "form": "The guest is on a site of Nb, 0.18 Å from its centre. Empty site: Nb (2.9 Å from the guest)."}, "B": {"energy, eV": 0.14, "form": "The guest is on a site of Nb, 0.18 Å from its centre. Empty site: Nb (2.9 Å from the guest)."}, "C": {"energy, eV": 0.22, "form": "The guest is on a site of Nb, 0.19 Å from its centre. Empty site: Nb (3.0 Å from the guest)."}}, "hops": [{"from": "A", "to": "B", "in which": "an atom of Nb moves 2.94 Å", "top, eV": 2.86}, {"from": "B", "to": "C", "in which": "an atom of Nb moves 2.88 Å", "top, eV": 3.06}, {"from": "C", "to": "B", "in which": "the guest moves 2.88 Å", "top, eV": 0.47}, {"from": "B", "to": "A", "in which": "an atom of Nb moves 2.94 Å", "top, eV": 2.86}]}, "run_times": ["r²SCAN relaxation of the perfect supercell, in our DFT code (108 atoms): 61 s on 16 vCPUs (AMD EPYC).", "r²SCAN single points at the full cutoff, on the fine mesh with a search for lower electronic states, and on the coarse mesh, in our DFT code, 2 runs (107 to 108 atoms): 606 to 679 s each on 16 vCPUs (AMD EPYC).", "single points in PBEsol, RPBE, optB86b-vdW, in our DFT code, 2 runs (107 to 108 atoms): 134 to 146 s each on 8 vCPUs (AMD EPYC).", "relaxations of a reference crystal or molecule in each functional, in our DFT code, 8 runs (1 to 9 atoms): 7 to 87 s each on 8 vCPUs (AMD EPYC).", "a search for forms and paths with the learned potential PET-OMat-S 1.0, which only proposes structures (107 atoms): 654 s on 8 vCPUs (Intel Xeon).", "a stretch of the search for the lowest path, which is many r²SCAN relaxations and elastic bands, in our DFT code (107 atoms): 345 s on one H100.", "r²SCAN single points at the full cutoff, on the fine mesh with a search for lower electronic states, and on the coarse mesh, in our DFT code, 8 runs (107 to 108 atoms): 32 to 46 s each on one H100.", "single points in PBEsol, RPBE, optB86b-vdW, in our DFT code, 2 runs (107 to 108 atoms): 10 to 36 s each on one H100.", "a search for single sites' forms with the learned potential PET-OMat-S 1.0, which only proposes structures, 2 runs (107 to 108 atoms): 51 to 229 s each on 4 vCPUs (Intel Xeon).", "r²SCAN relaxations of one site, in our DFT code, 2 runs (107 to 108 atoms): 106 to 442 s each on 8 vCPUs (AMD EPYC, Intel Xeon 6975P-C)."]}